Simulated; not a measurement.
{"formula": "NbCo2", "space_group": "Fd-3m", "property": "magnetic ordering temperature, exchange couplings and magnons", "method": {"name": "r²SCAN linear response, with a classical Monte Carlo", "program": "The DFT code and UppASD 6.0.2"}, "notes": ["The spins are turned slightly, with all the electrons free to relax, and the energy is mapped on E = −Σ J e·e over pairs of unit vectors, so a positive J favours parallel spins.", "The Curie–Weiss temperature is much rougher than an ordering temperature, and can have the wrong sign where couplings compete.", "A coupling's neighbours are the number of such pairs that an atom of its first site has, on average.", "The remaining notes are on the crystal's structure and ground state.", "r²SCAN puts the magnetic metals Cr, Fe and Co too low in energy beside many of their compounds, so one that has been made can seem unstable, most of all where that element is among its competing phases.", "r²SCAN can give a metal moments that are too large, or that the real one lacks, and can choose the wrong order."], "caution": "Some of these results are doubtful; see the notes after them.", "values": {"curie_temperature_K": 728, "mean_field_temperature_K": 960, "curie_weiss_temperature_K": 960, "model_keeps_the_order": true, "magnon_bandwidth_meV": 437, "spin_wave_stiffness_meV_Å2": 458, "exchange_stiffness_pJ_per_m": 16, "mean_spins_with_what_they_induce_μB": {"Co": 1.66}, "chief_couplings": [{"pair": "Co–Co", "distance_Å": 2.4, "neighbours": 6, "J_meV": 33.8}, {"pair": "Co–Co", "distance_Å": 4.15, "neighbours": 12, "J_meV": 4.1}, {"pair": "Co–Co", "distance_Å": 4.79, "neighbours": 6, "J_meV": -9.1}, {"pair": "Co–Co", "distance_Å": 4.79, "neighbours": 6, "J_meV": 6.9}, {"pair": "Co–Co", "distance_Å": 5.36, "neighbours": 12, "J_meV": -0.43}, {"pair": "Co–Co", "distance_Å": 7.95, "neighbours": 12, "J_meV": 0.9}, {"pair": "Co–Co", "distance_Å": 8.3, "neighbours": 6, "J_meV": -0.9}, {"pair": "Co–Co", "distance_Å": 8.3, "neighbours": 18, "J_meV": 0.5}]}, "structure": {"origin_choice": 2, "cell": {"a": 6.777}, "sites": [["Nb", "8a", 0.125, 0.125, 0.125], ["Co", "16d", 0.5, 0.5, 0.5]], "relaxed_in": "r²SCAN", "starting_structure": "a measured one from the Crystallography Open Database"}, "ground_state": {"method": "r²SCAN", "program": "dft", "energy_above_hull_meV_per_atom": 15, "magnetic_order": "ferromagnetic"}, "notes_on_the_results": {"notes": ["In this calculation it is a metal. The moment on Nb (0.29 μB) counts as induced, and not as a spin. Induced moments are by Hirshfeld's partitioning.", "All of one atom's couplings add up to: Co +248 meV. The model fades them out between 12 and 24 Å, and each sum is of the faded ones, though the chief couplings are given whole.", "In the model this order is stable against every small turn, so no spiral, canting or other order lies lower.", "The magnons are from linear spin-wave theory without anisotropy. The higher magnons would be broadened by the electrons' spin flips.", "The response is on a k-mesh of 1,331 points, with a smearing of 0.1 eV.", "A metal's distant couplings converge slowly. In our test on 142 metals of up to 16 atoms, by the force theorem, a k-mesh 1.5 times as fine, with the couplings faded out by 36 Å, changed the mean-field temperature by a median 1%. It changed those stiffnesses and magnon speeds that we would give as values by a median 3%, and one in ten by over 14%, and it reversed the order's stability against small turns in 9 of the metals."]}, "run_times": {"this_property": ["r²SCAN single point (6 atoms, 6×6×6 k-mesh, spin-polarised, light settings): 9 s on 4 vCPUs (Intel Xeon).", "r²SCAN single point with exchange couplings (6 atoms, 11×11×11 k-mesh, spin-polarised): 4.0 min on 8 vCPUs (Intel Xeon).", "UppASD, classical Heisenberg Monte Carlo temperature scan with the model's ground state and spin waves (4 spins and 6,008 couplings per cell, supercells of some thousands of spins): 11 min on 4 vCPUs (Intel Xeon).", "Together these used 76 vCPU-minutes."]}}